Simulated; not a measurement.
{"step": "CHNH2* → NH2* + CH*", "face": "ScSi(010)", "about": "Part of a network of reactions for the thermal atomic layer deposition of ScSi on itself. The slab was cut from the crystal at rev-vdW-DF2's lattice (a = 3.975, b = 9.870, c = 3.658 Å), and is 7.6 Å thick, with its lowest 50% of atoms held and Sc and Si outermost. In rev-vdW-DF2 it had the lowest surface energy of 26 endings of 9 low-index faces that aren't polar, each in its smallest cell, at chemical potentials midway between those of the film's equilibria with its two neighbouring solids. In rev-vdW-DF2's tests of this slab with Cl, CO and an adatom, a finer k-mesh than the energies' moved an energy of adsorption by up to 0.01 eV (0.6%), a wider cell (where the site was the same) by 0.007 eV (0.3%), and more held layers by 0.02 eV (1.1%), where the percentages are of those energies' mean size. Its low work function can bring the program's warning of density in the vacuum, but 7.5 Å more vacuum moved the energies of HN(CH₃)₂, CH₃ and Br by at most 0.001 eV (0.1% of their binding).", "method": "Plane-wave PAW DFT in our DFT code. rev-vdW-DF2 made the structures and vibrations, from starts that learned potentials proposed, and r²SCAN+rVV10, optB88-vdW and RPBE are single points on those structures. optB88-vdW is close kin to rev-vdW-DF2, so their agreement shows little, and RPBE has no dispersion, so it binds large fragments too weakly. A star marks what is adsorbed. Each fragment is alone in its cell on a clean face, where a film that grows is crowded and rough. Energies are electronic, with no zero-point energy unless they say so. The slab is Sc32Si32, with its lowest 32 atoms held, in a cell of 1.16 nm² by 25 Å, with a dipole correction. Its k-mesh is 2×2 shifted for structures and 3×3 for energies, which are extrapolated from a Gaussian smearing of 0.2 eV. Each energy had a search for lower electronic states. rev-vdW-DF2's also tested for a magnet, and the other methods have spin only where it found one. Wavenumbers are with the slab held still, so by the reduced mass the stretch of a bond to one of its atoms is too low, by up to about half where that atom is much the lighter. Reactants and products are each at their lowest found, and apart, from runs that aren't among those timed here. Atoms count as bonded within 1.22 times the sum of their covalent radii plus 0.1 Å, and hollows of different stacking aren't told apart.", "search": "The learned potential PET-MAD began 18 scans and 40 guesses with the bonds half made, and refined the lowest, which it also tried at 24 other places. Another learned potential climbed from 32 copies of the lowest tops. DFT tried 2 of the lowest paths, and a lower one may exist. Moves between sites and conformers are taken to be faster than the step. One calculator jumped between all these structures, which is the likely cause of any warning on its trajectory's energy.", "known_errors": ["Against 15 barriers of small molecules on Ru, Rh, Ir and NiAl, derived from measurements (three are those of functionals that match molecular beams, one of them RPBE), the mean absolute error was 0.41 eV (46% of the mean size) in rev-vdW-DF2, 0.50 (55%) in r²SCAN+rVV10, 0.35 (39%) in optB88-vdW and 0.16 (18%) in RPBE. On average rev-vdW-DF2 put the 7 from the gas 0.56 eV (77%) too low, the 5 splittings on the surface 0.29 eV (31%) too low and the 3 recombinations 0.28 eV (22%) too high. In rev-vdW-DF2, 29 differences between them of over 0.2 eV (0.87 on average) were 58% off, and 86% had the right sign. So rev-vdW-DF2 missed our pass mark (0.2 eV and 25%, with differences under 50% off and 85% right in sign). RPBE met it. Trends between faces are barely tested. No measured case had a halogen, a precursor or a large ligand, or was on Mo or a silicide.", "A random 162 steps were searched again on PET-MAD alone, about three times as hard and from another seed. In rev-vdW-DF2 its top was over 0.1 eV lower (about 14% of a typical barrier) in 24, and that much higher in 11. Only 10 of the lower ones were converged saddles that lead to the products, and those were at most 0.5 eV lower.", "As a test of the program alone, VASP made r²SCAN+rVV10 single points on the same structures for 1099 steps of smaller fragments without spin. Its barriers differed from our DFT code's by a mean 0.004 eV (0.6% of their mean size), and by at most 0.03."], "outcome": "The top is a saddle that was converged on DFT's forces, with a negative curvature along its mode. DFT relaxations from its two sides gave the structures before and after it. Those could stop at 0.05 eV/Å, so either may be a shelf and no true minimum.", "top_above_the_reactants_eV": {"rev-vdW-DF2": 0.57, "r²SCAN+rVV10": 0.58, "optB88-vdW": 0.53, "RPBE": 0.53, "range": "0.05 eV, 9% of their mean size (0.05 eV without RPBE)"}, "reaction_energy_eV": {"rev-vdW-DF2": -1.44, "r²SCAN+rVV10": -1.61, "optB88-vdW": -1.52, "RPBE": -1.48, "range": "0.17 eV, 11% of their mean size (0.17 eV without RPBE)", "signs": "agree"}, "rates": {"about": "By transition-state theory, at kT/h over the highest in free energy of the top and the two sides, with no tunnelling, diffusion or count of equivalent paths. Where two fragments meet, a constant is per site, and is to be multiplied by both coverages. The adsorbate's atoms vibrate harmonically on a rigid slab, with imaginary modes and those under 50 cm⁻¹ raised to that, which understates the entropy of what is loosely bound.", "°C": [200, 300, 400], "forward": {"rev-vdW-DF2_zero_point_change_to_the_top_eV": -0.1, "rev-vdW-DF2_prefactor_over_the_top_at_300_°C_per_s": "1.1e+13", "log10_rate_constant_per_s": {"rev-vdW-DF2": [7.9, 8.9, 9.6], "r²SCAN+rVV10": [7.8, 8.8, 9.5], "optB88-vdW": [8.4, 9.3, 9.9], "RPBE": [8.3, 9.2, 9.9], "range": [0.6, 0.5, 0.4], "range_without_RPBE": [0.6, 0.5, 0.4]}}, "backward": {"rev-vdW-DF2_zero_point_change_to_the_top_eV": 0.01, "rev-vdW-DF2_prefactor_over_the_top_at_300_°C_per_s": "9.7e+12", "log10_rate_constant_per_s": {"rev-vdW-DF2": [-8.6, -4.8, -2.1], "r²SCAN+rVV10": [-10.5, -6.4, -3.5], "optB88-vdW": [-9.0, -5.1, -2.4], "RPBE": [-8.6, -4.8, -2.2], "range": [1.9, 1.6, 1.4], "range_without_RPBE": [1.9, 1.6, 1.4]}}}, "in_rev-vdW-DF2": {"apart": {"CHNH2*": "C to 2 Sc and 1 Si; N to 1 Sc", "CH*": "C to 2 Sc and 1 Si", "NH2*": "N to 2 Sc"}, "along_the_path": {"before": {"eV_against_the_top_on_the_structures_mesh": -0.57, "parting_C1–N3_Å": 1.49, "bonded": "C to 2 Sc and 1 Si; N to 1 Sc"}, "top": {"eV_against_the_top_on_the_structures_mesh": 0.0, "parting_C1–N3_Å": 2.05, "bonded": "C to 2 Sc and 1 Si; N to 1 Sc"}, "after": {"eV_against_the_top_on_the_structures_mesh": -2.02, "parting_C1–N3_Å": 4.57, "bonded": "C to 2 Sc and 1 Si; N to 2 Sc"}}, "at_the_top": {"bonds_to_the_slab_Å": {"C1–Si(s)": [1.96], "C1–Sc(s)": [2.28, 2.52], "N3–Sc(s)": [2.12]}, "own_bonds_Å": {"C1–H2": 1.1, "N3–H4": 1.02, "N3–H5": 1.02}, "bader_charge_e": -1.53, "bader_charges_e": {"C1": -1.11, "H2": -0.01, "N3": -1.08, "H4": 0.33, "H5": 0.35}, "work_function_eV": {"clean": 2.93, "with_it": 2.93}, "d_band_centre_of_the_bonded_atoms_when_clean_eV": 1.38, "largest_move_of_a_slab_atom_Å": 0.19, "wavenumbers_cm-1": "415i 100 178 318 398 417 430 619 652 692 987 1478 2969 3372 3489", "structure_Å": "C1 0.00 0.00 1.25; H2 0.61 0.44 2.05; N3 0.17 -1.83 2.15; H4 0.74 -1.63 2.98; H5 -0.80 -1.94 2.45; Si(s) 0.75 0.52 -0.48; Sc(s) -1.91 0.47 0.11; Sc(s) 0.84 -2.11 0.16"}}, "run_times": ["a search for a fragment's poses with the learned potential PET-MAD (69 atoms): 173 s on 16 vCPUs (AMD EPYC).", "a search for a step's saddles with the learned potential PET-MAD (69 atoms): 686 s on 16 vCPUs (Intel Xeon).", "rev-vdW-DF2 search for a saddle and its ends in our DFT code, with the learned potential PET-MAD choosing the steps (69 atoms): 1,248 s on 16 vCPUs (Intel Xeon).", "rev-vdW-DF2 relaxation of a slab in our DFT code (64 atoms): 66 s on 16 vCPUs (Intel Xeon).", "rev-vdW-DF2 single point on a slab in our DFT code, with a search for lower electronic states, 3 runs (64 to 69 atoms): 26 to 291 s each on 16 vCPUs (AMD EPYC, Intel Xeon).", "r²SCAN+rVV10 single point on a slab in our DFT code, with a search for lower electronic states, 2 runs (64 to 69 atoms): 99 to 202 s each on 16 vCPUs (AMD EPYC, Intel Xeon).", "optB88-vdW single point on a slab in our DFT code, with a search for lower electronic states, 2 runs (64 to 69 atoms): 34 to 68 s each on 16 vCPUs (AMD EPYC).", "RPBE single point on a slab in our DFT code, with a search for lower electronic states, 2 runs (64 to 69 atoms): 48 to 79 s each on 16 vCPUs (Intel Xeon).", "searches for saddles and their ends with a learned potential, and not DFT (69 atoms): 15 s on one shared H100.", "rev-vdW-DF2 force constants of an adsorbate by finite differences in our DFT code (69 atoms): 1,054 s on 16 vCPUs (Intel Xeon)."]}